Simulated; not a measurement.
{"series": "ZrO2 with 2 X on cation sites and 2 anion vacancies, in a cell of 32 formula units, as a (001) film at +2% strain", "what_changes": "the element X", "about": "These values are gathered from the members' own records, and the series may have further members that aren't given here. A pair of members is compared in the methods that have both. The methods disagree on it if two put it in opposite orders, each by more than any stated margin, and it's otherwise too close to tell if one is within that margin. Signs are counted likewise. A percentage is null where the mean size is within the margin. Agreement between methods doesn't show that they're right.", "quantities": [{"quantity": "the monoclinic (P2₁/c) phase's energy over that of the polar phase in the film's named orientation, in meV per formula unit", "methods_and_checks": ["DFT, from structures that the learned potential PET-MAD proposed. Each semilocal functional has its own relaxations, and any other method is a single point on those of r²SCAN+rVV10. A film is a bulk cell, strained from its own composition's stress-free polar phase. This phase takes its lowest orientation on that plane in r²SCAN+rVV10, while the polar one that it's set against isn't turned. The other methods mostly keep that orientation, which needn't be their lowest. The nearest checks against measurements follow, for r²SCAN+rVV10. The tetragonal phase's energy over the monoclinic's at 0 K, against the heats of that change in hot HfO2 and ZrO2: 28% too high on 2 values (mark 30%); the change is 98% off. This missed our marks. Whether the dopants with which one lab found a high remanent polarisation (Y, La, Sr, Ba, Nd, Sm and Er) favour polar over monoclinic HfO2, at 6.25%, more than those with a low one (Al, Ga, In, Mg, Co and Ni): 42 of 42 pairs go the right way. This met our marks. The order within either group wasn't tested. Which way HfO2's phases move with more Y, Sr, Ba, Mg or Ce, against experiment: 5 of 6 go the right way. This met our marks. The wrong one is Mg's."], "members": [{"member": "Sr", "note": "Its own record lists a doubt. The cell that is listed as the monoclinic phase is strongly distorted, and lies 25% of the way to the tetragonal phase.", "r²SCAN": -42.5, "PBEsol": -44.7, "LDA": -33.8, "HSE06": -58.7}, {"member": "Mg", "note": "The polar phase isn't kept in LDA.", "r²SCAN": -82.6, "PBEsol": -83.5, "HSE06": -97.4}, {"member": "Ca", "note": "The polar phase isn't kept in LDA. Its own record lists a doubt. The cell that is listed as the polar phase is strongly distorted, and lies 40% of the way to the tetragonal phase.", "r²SCAN": -67.0, "PBEsol": -66.9, "HSE06": -81.7}, {"member": "Ba", "r²SCAN": -35.8, "PBEsol": -38.4, "LDA": -27.3, "HSE06": -49.9}]}, {"quantity": "the tetragonal (P4₂/nmc) phase's energy over that of the polar phase in the film's named orientation, in meV per formula unit", "methods_and_checks": ["DFT, from structures that the learned potential PET-MAD proposed. Each semilocal functional has its own relaxations, and any other method is a single point on those of r²SCAN+rVV10. A film is a bulk cell, strained from its own composition's stress-free polar phase. This phase takes its lowest orientation on that plane in r²SCAN+rVV10, while the polar one that it's set against isn't turned. The other methods mostly keep that orientation, which needn't be their lowest. The nearest checks against measurements follow, for r²SCAN+rVV10. The tetragonal phase's energy over the monoclinic's at 0 K, against the heats of that change in hot HfO2 and ZrO2: 28% too high on 2 values (mark 30%); the change is 98% off. This missed our marks. Whether the dopants with which one lab found a high remanent polarisation (Y, La, Sr, Ba, Nd, Sm and Er) favour polar over monoclinic HfO2, at 6.25%, more than those with a low one (Al, Ga, In, Mg, Co and Ni): 42 of 42 pairs go the right way. This met our marks. The order within either group wasn't tested. Which way HfO2's phases move with more Y, Sr, Ba, Mg or Ce, against experiment: 5 of 6 go the right way. This met our marks. The wrong one is Mg's."], "members": [{"member": "Sr", "note": "No value, as the tetragonal phase relaxed to a structure nearer to the monoclinic phase."}, {"member": "Mg", "note": "The polar phase isn't kept in LDA. Its own record lists a doubt. The cell that is listed as tetragonal is so only on average. It has distorted with the cell's own period, and only 53% of the Hf and Zr that could have eight bonds keep them. An undistorted tetragonal phase would lie higher. In r²SCAN, the tetragonal phase distorted past our own limits for counting it as that phase. In PBEsol, the tetragonal phase distorted past our own limits for counting it as that phase.", "HSE06": 6.2}, {"member": "Ca", "note": "The polar phase isn't kept in LDA. Its own record lists a doubt. The cell that is listed as the polar phase is strongly distorted, and lies 40% of the way to the tetragonal phase. The cell that is listed as tetragonal is so only on average. It has distorted with the cell's own period, and only 36% of the Hf and Zr that could have eight bonds keep them. An undistorted tetragonal phase would lie higher.", "r²SCAN": 13.8, "PBEsol": 7.7, "HSE06": 13.1}, {"member": "Ba", "note": "No value, as the tetragonal phase distorted past our own limits for counting it as that phase."}]}, {"quantity": "the best-oriented polar phase's energy over that of the polar phase in the film's named orientation, in meV per formula unit", "methods_and_checks": ["DFT, from structures that the learned potential PET-MAD proposed. Each semilocal functional has its own relaxations, and any other method is a single point on those of r²SCAN+rVV10. A film is a bulk cell, strained from its own composition's stress-free polar phase. This phase takes its lowest orientation on that plane in r²SCAN+rVV10, while the polar one that it's set against isn't turned. The other methods mostly keep that orientation, which needn't be their lowest. The nearest checks against measurements follow, for r²SCAN+rVV10. The tetragonal phase's energy over the monoclinic's at 0 K, against the heats of that change in hot HfO2 and ZrO2: 28% too high on 2 values (mark 30%); the change is 98% off. This missed our marks. Whether the dopants with which one lab found a high remanent polarisation (Y, La, Sr, Ba, Nd, Sm and Er) favour polar over monoclinic HfO2, at 6.25%, more than those with a low one (Al, Ga, In, Mg, Co and Ni): 42 of 42 pairs go the right way. This met our marks. The order within either group wasn't tested. Which way HfO2's phases move with more Y, Sr, Ba, Mg or Ce, against experiment: 5 of 6 go the right way. This met our marks. The wrong one is Mg's."], "members": [{"member": "Sr", "r²SCAN+rVV10": -17.8, "r²SCAN": -17.0, "PBEsol": -16.7, "LDA": -17.3, "HSE06": -17.4}, {"member": "Mg", "note": "The polar phase isn't kept in LDA.", "r²SCAN+rVV10": -15.1, "r²SCAN": -15.3, "PBEsol": -14.5, "HSE06": -16.5}, {"member": "Ca", "note": "The polar phase isn't kept in LDA. Its own record lists a doubt. The cell that is listed as the polar phase is strongly distorted, and lies 40% of the way to the tetragonal phase.", "r²SCAN": -18.8, "PBEsol": -17.0, "HSE06": -19.7}, {"member": "Ba", "r²SCAN+rVV10": -18.1, "r²SCAN": -16.9, "PBEsol": -17.1, "LDA": -18.4, "HSE06": -15.3}]}, {"quantity": "the polar phase's gap, in eV", "methods_and_checks": ["DFT, from structures that the learned potential PET-MAD proposed. Each semilocal functional has its own relaxations, and any other method is a single point on those of r²SCAN+rVV10. A film is a bulk cell, strained from its own composition's stress-free polar phase. The gap counts a defect's level. The nearest checks against measurements follow. The HSE06 gap, against a film of Hf0.5Zr0.5O2: 6% too high on 1 value (mark 10%). This met our marks."], "members": [{"member": "Sr", "r²SCAN+rVV10": 3.85, "r²SCAN": 3.9, "PBEsol": 3.43, "LDA": 3.38, "HSE06": 4.95}, {"member": "Mg", "note": "The polar phase isn't kept in LDA.", "r²SCAN+rVV10": 4.15, "r²SCAN": 4.24, "PBEsol": 3.7, "HSE06": 5.25}, {"member": "Ca", "note": "The polar phase isn't kept in LDA. Its own record lists a doubt. The cell that is listed as the polar phase is strongly distorted, and lies 40% of the way to the tetragonal phase.", "r²SCAN+rVV10": 4.14, "r²SCAN": 4.17, "PBEsol": 3.68, "HSE06": 5.27}, {"member": "Ba", "r²SCAN+rVV10": 4.05, "r²SCAN": 4.08, "PBEsol": 3.56, "LDA": 3.52, "HSE06": 5.11}], "agreement": {"margin": 0.03, "all methods": {"on_each_member's_sign": {"agree": 4, "disagree": 0}, "on_each_pair's_order": {"agree": 5, "disagree": 0, "too_close_to_tell": 1}}, "r²SCAN against r²SCAN+rVV10": {"on_each_member's_sign": {"agree": 4, "disagree": 0}, "on_each_pair's_order": {"agree": 5, "disagree": 0, "too_close_to_tell": 1}, "mean_difference": 0.05, "mean_absolute_difference_as_percent_of_the_mean_size": 1.2, "mean_absolute_difference_in_changes_between_members_as_percent_of_their_mean_size": 20.2}, "PBEsol against r²SCAN+rVV10": {"on_each_member's_sign": {"agree": 4, "disagree": 0}, "on_each_pair's_order": {"agree": 5, "disagree": 0, "too_close_to_tell": 1}, "mean_difference": -0.455, "mean_absolute_difference_as_percent_of_the_mean_size": 11.2, "mean_absolute_difference_in_changes_between_members_as_percent_of_their_mean_size": 22.2}, "HSE06 against r²SCAN+rVV10": {"on_each_member's_sign": {"agree": 4, "disagree": 0}, "on_each_pair's_order": {"agree": 5, "disagree": 0, "too_close_to_tell": 1}, "mean_difference": 1.1, "mean_absolute_difference_as_percent_of_the_mean_size": 27.1, "mean_absolute_difference_in_changes_between_members_as_percent_of_their_mean_size": 21.2}, "LDA against r²SCAN+rVV10": {"on_each_member's_sign": {"agree": 2, "disagree": 0}, "on_each_pair's_order": {"agree": 1, "disagree": 0}, "mean_difference": -0.5, "mean_absolute_difference_as_percent_of_the_mean_size": 12.7, "mean_absolute_difference_in_changes_between_members_as_percent_of_their_mean_size": 30.0}}}, {"quantity": "the barrier to uniform reversal across the cation planes, in meV per formula unit", "methods_and_checks": ["DFT, from structures that the learned potential PET-MAD proposed. Each semilocal functional has its own relaxations, and any other method is a single point on those of r²SCAN+rVV10. A film is a bulk cell, strained from its own composition's stress-free polar phase. A barrier is its top over the starting state, so it leaves out the larger climb from any lower structure on the way. Barriers have no measured values. The nearest checks against measurements follow, for r²SCAN+rVV10. The steepest slope of a uniform reversal's energy against its polarisation, on the route where it's least, against the coercive fields along c of (111) HfO2 films with Ce, Y or Zr: 7.7 times as large on 5 values (mark 50%). This missed our marks. Films switch by nuclei and moving walls."], "members": [{"member": "Sr", "r²SCAN+rVV10": 124.6, "r²SCAN": 138.9, "PBEsol": 125.8, "LDA": 117.6, "HSE06": 156.9}, {"member": "Mg", "note": "The polar phase isn't kept in LDA. Its own record lists a doubt. On the route across the cation planes, in r²SCAN+rVV10, r²SCAN and PBEsol, an atom ends on another site than its own, as when it fills a vacancy. That hop is part of the route's energies and of the charge that it moves.", "r²SCAN+rVV10": 159.1, "r²SCAN": 172.0, "PBEsol": 157.4, "HSE06": 192.0}, {"member": "Ca", "note": "The polar phase isn't kept in LDA. Its own record lists a doubt. The cell that is listed as the polar phase is strongly distorted, and lies 40% of the way to the tetragonal phase.", "r²SCAN": 162.4, "PBEsol": 148.6, "HSE06": 180.7}, {"member": "Ba", "r²SCAN+rVV10": 122.0, "r²SCAN": 137.4, "PBEsol": 122.5, "LDA": 113.6, "HSE06": 153.8}]}, {"quantity": "the barrier on the lowest free path found, in meV per formula unit", "methods_and_checks": ["DFT, from structures that the learned potential PET-MAD proposed. Each semilocal functional has its own relaxations, and any other method is a single point on those of r²SCAN+rVV10. A film is a bulk cell, strained from its own composition's stress-free polar phase. A barrier is its top over the starting state, so it leaves out the larger climb from any lower structure on the way. On a free path the rows of atoms needn't reverse in step, so its barrier depends on the cell's size. The main method is r²SCAN+rVV10. The other methods have only the saddle that is highest in the main one. Barriers have no measured values. The nearest checks against measurements follow, for r²SCAN+rVV10. The steepest slope of a uniform reversal's energy against its polarisation, on the route where it's least, against the coercive fields along c of (111) HfO2 films with Ce, Y or Zr: 7.7 times as large on 5 values (mark 50%). This missed our marks. Films switch by nuclei and moving walls."], "members": [{"member": "Sr", "note": "Not every route had a reversed state to search towards.", "r²SCAN+rVV10": 31.7, "r²SCAN": 35.7, "PBEsol": 28.9, "LDA": 27.5, "HSE06": 39.0}, {"member": "Mg", "note": "The polar phase isn't kept in LDA. Its own record lists a doubt. In r²SCAN and PBEsol no saddle was found near the free path's top, so it has no value there.", "r²SCAN+rVV10": 10.9, "HSE06": 11.3}, {"member": "Ca", "note": "The polar phase isn't kept in LDA. Its rows are in step at its top. Not every route had a reversed state to search towards. Its own record lists a doubt. The cell that is listed as the polar phase is strongly distorted, and lies 40% of the way to the tetragonal phase.", "r²SCAN": 16.7, "PBEsol": 20.5, "HSE06": 16.2}, {"member": "Ba", "note": "Not every route had a reversed state to search towards.", "r²SCAN+rVV10": 39.4, "r²SCAN": 45.7, "PBEsol": 37.9, "LDA": 35.7}]}, {"quantity": "the polarisation that reverses across the cation planes, in μC/cm²", "methods_and_checks": ["DFT, from structures that the learned potential PET-MAD proposed. Each semilocal functional has its own relaxations, and any other method is a single point on those of r²SCAN+rVV10. A film is a bulk cell, strained from its own composition's stress-free polar phase. The nearest checks against measurements follow, for r²SCAN+rVV10. The polarisation by the tetragonal route, against spontaneous ones inferred from Y-doped HfO2 films: 12% off on 3 values (mark 20%). This met our marks. That polarisation, against √3 times the remanent one of (111) HfO2 films with Ce, Y or Zr: 2.1 times as large on 5 values (mark 20%); the changes are 46% off; 2 of 2 go the right way. This missed our marks. A remanent value counts only the part of a film that is polar and switches."], "members": [{"member": "Sr", "r²SCAN+rVV10": 65.4, "r²SCAN": 67.6, "PBEsol": 65.4, "LDA": 63.7}, {"member": "Mg", "note": "The polar phase isn't kept in LDA. Its own record lists a doubt. On the route across the cation planes, in r²SCAN+rVV10, r²SCAN and PBEsol, an atom ends on another site than its own, as when it fills a vacancy. That hop is part of the route's energies and of the charge that it moves.", "r²SCAN+rVV10": 73.3, "r²SCAN": 75.9, "PBEsol": 72.6}, {"member": "Ca", "note": "The polar phase isn't kept in LDA. Its own record lists a doubt. The cell that is listed as the polar phase is strongly distorted, and lies 40% of the way to the tetragonal phase.", "r²SCAN": 76.0, "PBEsol": 75.0}, {"member": "Ba", "r²SCAN+rVV10": 64.6, "r²SCAN": 68.1, "PBEsol": 64.9, "LDA": 62.2}]}]}